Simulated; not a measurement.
{"formula": "Pt2AgIn2", "space_group": "P4/mbm", "property": "Bader charges", "method": {"name": "r²SCAN, with Bader's analysis of the density", "program": "our DFT code", "known_error": "In our tests on over 100 crystals, our DFT code's and VASP's mean charges of an element differed by 0.01 e in the median, and by about 0.3 e at most, in perchlorates, where our DFT code's match a calculation with all the electrons."}, "notes": ["A Bader charge is not an oxidation state: in a salt it's usually smaller, and in an alloy it also counts how the atoms share the space.", "Our own script averages the atoms' charges, and gives any maximum of the density on a bond between two like atoms of a non-metal or metalloid to those atoms.", "Electrons between the atoms, as in an electride, count as an atom's unless the density has a maximum there.", "The values leave out spin–orbit coupling."], "structure": {"cell": {"a": 7.519, "c": 3.279}, "sites": [["Pt", "4g", 0.1388, 0.6388, 0], ["Ag", "2a", 0, 0, 0], ["In", "4h", 0.3397, 0.8397, 0.5]], "relaxed_in": "r²SCAN", "starting_structure": "a calculated one from the Alexandria database"}, "values": {"mean_charges_e": {"Pt": -0.91, "Ag": 0.08, "In": 0.87}, "mean_basin_volumes_Å3": {"Pt": 21.1, "Ag": 19.2, "In": 15.7}}, "ground_state": {"method": "r²SCAN", "program": "our DFT code", "energy_above_hull_meV_per_atom": 79, "magnetic_order": "none"}, "run_times": {"this_property": ["Our DFT code, r²SCAN single point with Bader charges (10 atoms, 500 k-points): 33 s on 4 vCPUs (AMD EPYC)."]}}